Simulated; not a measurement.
{"step": "cyclo[CH(Si)CHCHCHCH]* → (Cp)* + Si*", "abbreviations": {"Cp": "cyclopentadienyl, C5H5"}, "face": "HfSi(210)", "about": "Part of a network of reactions for the thermal atomic layer deposition of HfSi on itself. The slab was cut from the crystal at rev-vdW-DF2's lattice (a = 6.878, b = 3.778, c = 5.234 Å), and is 6.0 Å thick, with its lowest 42% of atoms held and Si outermost. In rev-vdW-DF2 it had the lowest surface energy of 39 endings of 9 low-index faces that aren't polar, each in its smallest cell, at chemical potentials midway between those of the film's equilibria with its two neighbouring solids. In rev-vdW-DF2's tests of this slab with Cl, CO and an adatom, a finer k-mesh than the energies' moved an energy of adsorption by up to 0.004 eV (0.2%), a wider cell (where the site was the same) by 0.009 eV (0.5%), and more held layers by 0.07 eV (4.1%), where the percentages are of those energies' mean size.", "method": "Plane-wave PAW DFT in our DFT code. rev-vdW-DF2 made the structures and vibrations, from starts that learned potentials proposed, and r²SCAN+rVV10, optB88-vdW and RPBE are single points on those structures. optB88-vdW is close kin to rev-vdW-DF2, so their agreement shows little, and RPBE has no dispersion, so it binds large fragments too weakly. A star marks what is adsorbed. Each fragment is alone in its cell on a clean face, where a film that grows is crowded and rough. Energies are electronic, with no zero-point energy unless they say so. The slab is Hf24Si24, with its lowest 20 atoms held, in a cell of 1.07 nm² by 22.5 Å, with a dipole correction. Its k-mesh is 2×2 shifted for structures and 3×3 for energies, which are extrapolated from a Gaussian smearing of 0.2 eV. Each energy had a search for lower electronic states. rev-vdW-DF2's also tested for a magnet, and the other methods have spin only where it found one. Wavenumbers are with the slab held still, so by the reduced mass the stretch of a bond to one of its atoms is too low, by up to about half where that atom is much the lighter. Reactants and products are each at their lowest found, and apart, from runs that aren't among those timed here. Atoms count as bonded within 1.22 times the sum of their covalent radii plus 0.1 Å, and hollows of different stacking aren't told apart.", "search": "The learned potential PET-MAD began 18 scans and 40 guesses with the bonds half made, and refined the lowest, which it also tried at 24 other places. Another learned potential climbed from 32 copies of the lowest tops. DFT tried 4 of the lowest paths, and a lower one may exist. Moves between sites and conformers are taken to be faster than the step. One calculator jumped between all these structures, which is the likely cause of any warning on its trajectory's energy.", "known_errors": ["Against 15 barriers of small molecules on Ru, Rh, Ir and NiAl, derived from measurements (three are those of functionals that match molecular beams, one of them RPBE), the mean absolute error was 0.41 eV (46% of the mean size) in rev-vdW-DF2, 0.50 (55%) in r²SCAN+rVV10, 0.35 (39%) in optB88-vdW and 0.16 (18%) in RPBE. On average rev-vdW-DF2 put the 7 from the gas 0.56 eV (77%) too low, the 5 splittings on the surface 0.29 eV (31%) too low and the 3 recombinations 0.28 eV (22%) too high. In rev-vdW-DF2, 29 differences between them of over 0.2 eV (0.87 on average) were 58% off, and 86% had the right sign. So rev-vdW-DF2 missed our pass mark (0.2 eV and 25%, with differences under 50% off and 85% right in sign). RPBE met it. Trends between faces are barely tested. No measured case had a halogen, a precursor or a large ligand, or was on Mo or a silicide.", "A random 162 steps were searched again on PET-MAD alone, about three times as hard and from another seed. In rev-vdW-DF2 its top was over 0.1 eV lower (about 14% of a typical barrier) in 24, and that much higher in 11. Only 10 of the lower ones were converged saddles that lead to the products, and those were at most 0.5 eV lower.", "As a test of the program alone, VASP made r²SCAN+rVV10 single points on the same structures for 1099 steps of smaller fragments without spin. Its barriers differed from our DFT code's by a mean 0.004 eV (0.6% of their mean size), and by at most 0.03."], "outcome": "The top is a saddle that was converged on DFT's forces, with a negative curvature along its mode. DFT relaxations from its two sides gave the structures before and after it. Those could stop at 0.05 eV/Å, so either may be a shelf and no true minimum.", "top_above_the_reactants_eV": {"rev-vdW-DF2": 0.25, "r²SCAN+rVV10": 0.27, "optB88-vdW": 0.25, "RPBE": 0.19, "range": "0.08 eV, 33% of their mean size (0.02 eV without RPBE)"}, "reaction_energy_eV": {"rev-vdW-DF2": -0.89, "r²SCAN+rVV10": -0.92, "optB88-vdW": -0.91, "RPBE": -0.85, "range": "0.07 eV, 8% of their mean size (0.03 eV without RPBE)", "signs": "agree"}, "rates": {"about": "By transition-state theory, at kT/h over the highest in free energy of the top and the two sides, with no tunnelling, diffusion or count of equivalent paths. Where two fragments meet, a constant is per site, and is to be multiplied by both coverages. The adsorbate's atoms vibrate harmonically on a rigid slab, with imaginary modes and those under 50 cm⁻¹ raised to that, which understates the entropy of what is loosely bound.", "°C": [200, 300, 400], "forward": {"rev-vdW-DF2_zero_point_change_to_the_top_eV": -0.02, "rev-vdW-DF2_prefactor_over_the_top_at_300_°C_per_s": "1.0e+13", "log10_rate_constant_per_s": {"rev-vdW-DF2": [10.6, 11.0, 11.4], "r²SCAN+rVV10": [10.3, 10.8, 11.2], "optB88-vdW": [10.6, 11.0, 11.4], "RPBE": [11.2, 11.5, 11.8], "range": [0.9, 0.7, 0.6], "range_without_RPBE": [0.3, 0.2, 0.2]}}, "backward": {"rev-vdW-DF2_zero_point_change_to_the_top_eV": -0.06, "rev-vdW-DF2_prefactor_over_the_top_at_300_°C_per_s": "1.0e+13", "log10_rate_constant_per_s": {"rev-vdW-DF2": [1.5, 3.5, 5.0], "r²SCAN+rVV10": [0.9, 3.1, 4.6], "optB88-vdW": [1.3, 3.4, 4.8], "RPBE": [2.5, 4.4, 5.7], "range": [1.6, 1.3, 1.1], "range_without_RPBE": [0.6, 0.4, 0.4]}}}, "in_rev-vdW-DF2": {"apart": {"cyclo[CH(Si)CHCHCHCH]*": "Si to 3 Hf and 1 Si; C to 1 Hf", "(Cp)*": "C to 1 Hf (×5)", "Si*": "Si to 3 Hf and 2 Si"}, "along_the_path": {"before": {"eV_against_the_top_on_the_structures_mesh": -0.06, "parting_Si1–C2_Å": 2.03, "bonded": "Si to 3 Hf and 1 Si; C to 1 Hf"}, "top": {"eV_against_the_top_on_the_structures_mesh": 0.0, "parting_Si1–C2_Å": 2.39, "bonded": "Si to 3 Hf and 2 Si; C to 1 Hf"}, "after": {"eV_against_the_top_on_the_structures_mesh": -0.04, "parting_Si1–C2_Å": 2.93, "bonded": "Si to 3 Hf and 2 Si; C to 1 Hf"}}, "at_the_top": {"bonds_to_the_slab_Å": {"Si1–Si(s)": [2.31, 2.65], "Si1–Hf(s)": [2.83, 3.03, 3.15], "C4–Hf(s)": [2.54]}, "own_bonds_Å": {"Si1–C2": 2.39, "C2–C4": 1.45, "C4–C6": 1.42, "C6–C8": 1.42, "C2–C10": 1.44, "C8–C10": 1.39}, "bader_charge_e": -0.57, "bader_charges_e": {"Si1": -0.17, "C2": -0.18, "C4": -0.24, "C6": -0.09, "C8": -0.05, "C10": -0.06}, "work_function_eV": {"clean": 4.4, "with_it": 4.18}, "d_band_centre_of_the_bonded_atoms_when_clean_eV": 1.4, "largest_move_of_a_slab_atom_Å": 0.51, "wavenumbers_cm-1": "41i 56 71 76 134 174 193 224 317 555 574 648 739 789 803 816 839 875 973 997 1039 1054 1104 1236 1310 1343 1389 1443 3075 3096 3104 3118 3136", "structure_Å": "Si1 0.00 0.00 1.09; C2 1.09 -1.24 2.82; H3 1.66 -0.36 3.13; C4 1.69 -2.42 2.25; H5 2.76 -2.57 2.13; C6 0.74 -3.47 2.38; H7 0.91 -4.51 2.12; C8 -0.42 -2.96 3.04; H9 -1.32 -3.52 3.26; C10 -0.19 -1.62 3.35; H11 -0.89 -0.95 3.85; Si(s) -0.17 -0.15 -1.21; Hf(s) 2.25 1.08 -0.83; Hf(s) -0.68 2.36 -0.33; Hf(s) 1.65 -2.14 -0.28; Si(s) -1.12 -2.16 0.04"}}, "run_times": ["a search for a fragment's poses with the learned potential PET-MAD (59 atoms): 355 s on 16 vCPUs (Intel Xeon).", "a search for a step's saddles with the learned potential PET-MAD (59 atoms): 566 s on 16 vCPUs (AMD EPYC).", "rev-vdW-DF2 search for a saddle and its ends in our DFT code, with the learned potential PET-MAD choosing the steps, 2 runs (59 atoms): 444 to 2,184 s each on 16 vCPUs (AMD EPYC, Intel Xeon).", "rev-vdW-DF2 relaxation of a slab in our DFT code (48 atoms): 69 s on 16 vCPUs (Intel Xeon).", "rev-vdW-DF2 single point on a slab in our DFT code, with a search for lower electronic states, 3 runs (48 to 59 atoms): 25 to 248 s each on 16 vCPUs (AMD EPYC, Intel Xeon).", "r²SCAN+rVV10 single point on a slab in our DFT code, with a search for lower electronic states, 2 runs (48 to 59 atoms): 90 to 139 s each on 16 vCPUs (AMD EPYC).", "optB88-vdW single point on a slab in our DFT code, with a search for lower electronic states, 2 runs (48 to 59 atoms): 50 to 59 s each on 16 vCPUs (AMD EPYC).", "RPBE single point on a slab in our DFT code, with a search for lower electronic states, 2 runs (48 to 59 atoms): 24 to 70 s each on 16 vCPUs (AMD EPYC).", "searches for saddles and their ends with a learned potential, and not DFT (59 atoms): 11 s on one shared H100.", "rev-vdW-DF2 force constants of an adsorbate by finite differences in our DFT code, 2 runs (59 atoms): 425 to 458 s each on 16 vCPUs (AMD EPYC)."]}